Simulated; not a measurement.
{"formula": "Zr3Co2Zn3", "space_group": "P-62m", "property": "electric field gradients and quadrupole couplings", "method": {"name": "r²SCAN", "program": "dft", "known_error": "In our tests on 74 crystals, none a known magnet or with a U, 83 quadrupole couplings lay typically 10% from the measured ones, but small ones can be far off, and in four salts with nearly degenerate d orbitals Fe's Mössbauer splittings were mostly 1.6 to 3 times too large."}, "notes": ["The gradients are for atoms at rest. Vzz is the tensor's principal value of largest size. A coupling is the size of eQVzz/h, for the isotope's tabulated quadrupole moment Q (Stone, IAEA, INDC(NDS)-0833, 2021).", "The gradients are those of the magnetic state, whose order, uneven filling of the orbitals or slight distortion can give a site a gradient or an asymmetry that the structure's symmetry forbids. Where it makes a site's atoms differ, the largest is given. An NQR line leaves out the hyperfine field of that order, which would split it.", "The remaining notes are on the crystal's structure and ground state.", "r²SCAN puts the magnetic metals Cr, Fe and Co too low in energy beside many of their compounds, so one that has been made can seem unstable, most of all where that element is among its competing phases.", "r²SCAN can give a metal moments that are too large, or that the real one lacks, and can choose the wrong order."], "caution": "Some of these results are doubtful; see the notes after them.", "structure": {"cell": {"a": 6.856, "c": 3.269}, "sites": [["Zr", "3f", 0.4197, 0, 0], ["Co", "2d", "1/3", "2/3", 0.5], ["Zn", "3g", 0.7713, 0, 0.5]], "relaxed_in": "r²SCAN", "starting_structure": "a calculated one from the Alexandria database"}, "values": {"sites": {"Zr": {"Vzz_1e21_V_per_m2": 7.63, "asymmetry": 0.36, "isotope": "91Zr", "quadrupole_coupling_size_MHz": 32.5, "highest_NQR_line_MHz": 9.51}, "Co": {"Vzz_1e21_V_per_m2": 7.32, "asymmetry": 0.0, "Vzz_axis": "along c", "isotope": "59Co", "quadrupole_coupling_size_MHz": 74.4, "highest_NQR_line_MHz": 15.9}, "Zn": {"Vzz_1e21_V_per_m2": -4.32, "asymmetry": 0.81, "isotope": "67Zn", "quadrupole_coupling_size_MHz": 12.7, "highest_NQR_line_MHz": 3.47}}}, "ground_state": {"method": "r²SCAN", "program": "dft", "energy_above_hull_meV_per_atom": 63, "magnetic_order": "antiferromagnetic"}, "notes_on_the_results": {"notes": ["By Löwdin's projections, Co's d orbitals hold 7.92 electrons, and dxy + dx²−y² − (dxz + dyz)/2 − dz² is +0.14, with z along the axis of Vzz. These counts move charge from anions to cations, so they compare only between sites with like neighbours, and to about 0.03 electron. A positive imbalance makes Vzz more positive, but uneven p orbitals, which aren't counted, often outweigh it.", "At Zr and Zn, a coarser mesh of k-points may change the gradient by up to a quarter, or by 0.04 × 10²¹ V/m² where it is small.", "Where the asymmetry is near 1, Vzz's sign and axis say little."]}, "run_times": {"this_property": ["r²SCAN single point with electric field gradients, 4 runs (8 atoms, spin-polarised): from 2.3 min to 6.7 min (both of those: 3,600 k-points) on 16 vCPUs (AMD EPYC), summing to 18 min.", "r²SCAN single point (8 atoms, 960 k-points, spin-polarised): 65 s on 16 vCPUs (AMD EPYC).", "Together these used 5.0 vCPU-hours."]}}